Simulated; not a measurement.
{"conductor": "W (bcc)", "grain_boundary": "asymmetric 35.4° boundary (1 -4 1)/(-11 -4 5) (Σ27)", "guest": "O", "series": ["One O atom in each repeat of the asymmetric 35.4° boundary (1 -4 1)/(-11 -4 5) (Σ27) of W (bcc)"], "method_of_the_energies": "Plane-wave PAW DFT in our DFT code, at 0 K, without vibrations or spin–orbit coupling. The periodic cell has 244 atoms, and two boundaries about 15 Å apart, which an inversion makes alike. r²SCAN relaxed its atoms (to 0.015 eV/Å, on a coarser mesh, and without the program's test for saddles) and its third vector. The energies are single points on a mesh of 16 k-points in the whole zone, in a single layer along the normal, with a Gaussian smearing of 0.15 eV extrapolated to none, and with the search for lower electronic states on. Those in PBEsol and RPBE are on r²SCAN's structures, scaled evenly to each method's own bulk volume. The plane waves fade out smoothly around 540 eV in r²SCAN, 510 eV in PBEsol and 510 eV in RPBE. The segregation energy is the cost of moving the guest to the boundary from the perfect crystal, so a negative one favours the boundary. In the perfect crystal the guest has the lowest of 4 forms that r²SCAN relaxed, in holes that a learned potential proposed or in an atom's place. That cell is fixed, and has 144 sites and 64 k-points. Any of the host's atoms that are gained or lost count at the bulk's energy. The clean boundary has the same cutoffs and k-points.", "method_of_the_resistance": "Landauer transmission at zero bias between two semi-infinite perfect crystals, from plane-wave PAW DFT in our DFT code, in r²SCAN, PBEsol and LAK (the meta-GGA of Lebeda, Aschebrock and Kümmel), all on one structure. The junction's potential comes from a slab of 365 atoms, with about 15 Å or more of each crystal, k-points that span 38 Å or more, a Gaussian smearing of 0.1 eV and no search for lower electronic states. Each crystal's potential comes from a bulk run of its own. The plane waves fade out smoothly around 540 eV in r²SCAN, 510 eV in PBEsol and 570 eV in LAK. The conductance per area, G, is averaged over the electrons' energies at 300 K, with the atoms at rest, and is summed over 42 inequivalent k-points in r²SCAN, on a fixed mesh of 10×8. With G₁ and G₂ the perfect crystals' ballistic conductances, the specific resistance is 1/G − (1/G₁ + 1/G₂)/2, a formula that takes the arriving electrons' directions to be randomised. 1 fΩ m² is 10⁻¹⁵ Ω m². The junction is one boundary of the periodic cell, cut midway to the next on each side, and not relaxed again. The program's second, refined self-consistent run was left out.", "structure_found_by": "The clean boundary is the lowest that r²SCAN relaxed after a search on learned potentials. The learned potential PET-MAD relaxed one O atom in each of 226 of the boundary's holes, which gave 88 unlike sites that lie within 4 Å of its plane and beside a disturbed atom. This series takes that potential's three lowest, and others spread evenly over its ranks. This one was number 46 from the lowest, and r²SCAN relaxed it, with no annealing. The guests repeat with the cell.", "tests": "For three lone O and C atoms at such boundaries in Ru and Cu, finer meshes at the boundary changed the segregation energy by at most 0.025 eV (2.5%). A finer sum over k-points, with 15 Å of each crystal in place of 11, changed the added resistance by at most 3% of itself. Thicker grains weren't tested with a guest. Without one, grains about 1.7 times as thick changed the resistance by 7% in MoSi2, by 4% in Cu and by under 2% in seven other conductors. On 15 ordered grain boundaries in 11 conductors, 25 Å of each crystal in the slab changed the resistance by at most 0.5%. As a second code, SIESTA with TBtrans repeated 21 of our smaller general boundaries and faults in PBEsol, on the same structures and by the same formula. Of those, 9 had guests, and all were drawn at random. Our DFT code's whole resistance differed from SIESTA's by a median 0.9%, and by at most 19%.", "lab_check": "We found no usable measurement of what a known amount of an impurity adds to a boundary's resistance. On elemental metals' clean boundaries this method missed its lab check, as in earlier studies, since real polycrystals resisted up to several times as much. These energies haven't been compared with measurements.", "geometry": {"chosen": "At random, from the boundaries with unlike planes on the two sides that fit a small periodic cell, are turned by over 15° and lie over 10° from a symmetric one, leaving out those near Σ3 to Σ11. It stands for a general boundary, but isn't a draw from a real film's.", "lower grain": {"plane": "(1 -4 1)", "along_x": "[-1 -1 -3]"}, "upper grain": {"plane": "(-11 -4 5)", "along_x": "[-1 -1 -3]"}, "disorientation_deg": 35.4, "that_smallest_equivalent_rotation's_axis_from_the_boundary's_normal_deg": 18, "sigma": 27, "largest_strain_of_either_grain_in_the_plane_percent": 0.0, "r²SCAN_lattice_constants_A": [3.169, 3.169, 3.169]}, "doubts": ["Some of these results are doubtful; see the notes after them."], "guests_per_nm2": 0.78, "segregation_energy_eV": {"r²SCAN": -2.33, "PBEsol": -2.22, "RPBE": -2.06}, "resistance": {"r²SCAN": {"specific_resistance_fOhm_m2": 1.53, "conductance_per_fOhm_m2": 0.3706, "perfect_crystal's_ballistic_conductance_per_fOhm_m2": {"lower grain": 0.867, "upper grain": 0.846}, "percent_of_channels_reflected": {"lower grain": 57.2, "upper grain": 56.2}, "percent_that_must_reflect_for_want_of_a_channel_at_the_same_wavevector_of_this_cell": {"lower grain": 6.0, "upper grain": 3.0}, "change_in_the_resistance_on_every_other_k_point_percent": 1.9}, "PBEsol": {"specific_resistance_fOhm_m2": 1.44, "conductance_per_fOhm_m2": 0.3993, "perfect_crystal's_ballistic_conductance_per_fOhm_m2": {"lower grain": 0.948, "upper grain": 0.929}, "percent_of_channels_reflected": {"lower grain": 57.9, "upper grain": 57.0}, "percent_that_must_reflect_for_want_of_a_channel_at_the_same_wavevector_of_this_cell": {"lower grain": 6.0, "upper grain": 4.0}, "change_in_the_resistance_on_every_other_k_point_percent": -0.3}, "LAK": {"specific_resistance_fOhm_m2": 1.73, "conductance_per_fOhm_m2": 0.3267, "perfect_crystal's_ballistic_conductance_per_fOhm_m2": {"lower grain": 0.764, "upper grain": 0.735}, "percent_of_channels_reflected": {"lower grain": 57.2, "upper grain": 55.6}, "percent_that_must_reflect_for_want_of_a_channel_at_the_same_wavevector_of_this_cell": {"lower grain": 7.0, "upper grain": 3.0}, "change_in_the_resistance_on_every_other_k_point_percent": 2.2}, "PBEsol+SOC": {"no_result": "It ran out of memory."}}, "its_range_across_methods_as_percent_of_their_mean": 18.4, "resistivity_that_one_such_boundary_across_a_line_every_10_nm_would_add_uOhm_cm": {"r²SCAN": 15.3, "PBEsol": 14.4, "LAK": 17.3}, "the_clean_boundary": {"r²SCAN_energy_J_m2": 2.85, "specific_resistance_fOhm_m2": {"r²SCAN": 1.45, "PBEsol": 1.36, "LAK": 1.66}}, "added_resistance": {"fOhm_m2": {"r²SCAN": 0.078, "PBEsol": 0.074, "LAK": 0.07}, "as_percent_of_the_clean": {"r²SCAN": 5.4, "PBEsol": 5.4, "LAK": 4.3}, "agreement": "Every method has the resistance rise.", "fOhm_m2_on_every_other_k_point": {"r²SCAN": 0.089, "PBEsol": 0.086, "LAK": 0.084}}, "the_boundary": {"about": "In r²SCAN, against the perfect crystal with as many atoms. An atom is disturbed if its dozen or so nearest neighbours lie, as a root mean square, over 0.27 Å from their places on either side. Those counts, the distances and the holes are of the host's atoms alone. A guest's neighbours reach to 1.25 times its shortest bond to another element, allowing for the atoms' sizes.", "guests": [{"height_over_the_boundary's_plane_A": 0.8, "neighbours_A": [["W", 2.07], ["W", 2.08], ["W", 2.11], ["W", 2.19], ["W", 2.23], ["W", 2.57]], "Voronoi_volume_A3": 10.8, "Bader_charge_e": -1.27}], "the_guest_in_the_bulk": {"sort": "an added atom", "neighbours_A": [["W", 1.95], ["W", 1.95], ["W", 1.96], ["W", 1.96]], "Voronoi_volume_A3": 10.2, "Bader_charge_e": -1.31}, "farthest_that_a_host_atom_moved_A": 0.26, "with_the_guests": {"repeat's_area_A2": 127.8, "excess_volume_A3_per_A2": 0.31, "disturbed_atoms_per_nm2": 38.3, "thickness_of_their_layer_A": 7.1, "change_in_pairs_within_3.83_A_per_nm2": {"W–W": -10.2}, "shortest_distances_A": {"W–W": {"here": 2.52, "in_the_bulk": 2.74}}, "roomiest_hole's_distance_to_its_atoms_A": {"here": 2.15, "in_the_bulk": 1.77}}, "clean": {"repeat's_area_A2": 127.8, "excess_volume_A3_per_A2": 0.29, "disturbed_atoms_per_nm2": 37.6, "thickness_of_their_layer_A": 6.4, "change_in_pairs_within_3.83_A_per_nm2": {"W–W": -9.4}, "shortest_distances_A": {"W–W": {"here": 2.55, "in_the_bulk": 2.74}}, "roomiest_hole's_distance_to_its_atoms_A": {"here": 2.11, "in_the_bulk": 1.77}}}, "structure": {"repeat_in_the_plane_A": [[10.5103, 0.0, 0.0], [0.4777, 12.1613, 0.0]], "lower_crystal": {"fills_the_heights_below_A": -0.373, "vectors_A": [[-1.911, -4.0538, 0.0], [5.2552, 0.0, 0.0], [-2.8664, -1.126, 0.7469]], "atoms_A": [["W", 5.494, 6.081, 0.0]]}, "atoms_between_A": [["W", 2.155, 10.141, -0.017], ["W", 7.41, 10.14, -0.012], ["W", 5.494, 6.081, 0.0], ["W", 0.239, 6.081, 0.0], ["W", 3.578, 2.021, 0.012], ["W", 8.833, 2.02, 0.017], ["W", 4.546, 9.013, 0.729], ["W", 9.8, 9.012, 0.73], ["W", 2.626, 4.949, 0.758], ["W", 7.88, 4.95, 0.763], ["W", 0.711, 0.901, 0.768], ["W", 5.966, 0.901, 0.768], ["W", 1.682, 7.887, 1.467], ["W", 6.938, 7.887, 1.472], ["W", 3.575, 11.94, 1.493], ["W", 8.829, 11.941, 1.496], ["W", 5.01, 3.823, 1.509], ["W", 10.264, 3.822, 1.509], ["W", 4.07, 6.748, 2.222], ["W", 0.706, 10.827, 2.224], ["W", 9.322, 6.748, 2.226], ["W", 5.963, 10.827, 2.228], ["W", 2.134, 2.704, 2.26], ["W", 7.391, 2.705, 2.265], ["W", 3.109, 9.697, 2.949], ["W", 8.363, 9.699, 2.964], ["W", 1.192, 5.616, 2.985], ["W", 6.447, 5.62, 2.994], ["W", 4.512, 1.583, 3.008], ["W", 9.765, 1.583, 3.014], ["W", 10.77, 8.554, 3.681], ["W", 5.519, 8.555, 3.689], ["W", 3.577, 4.487, 3.763], ["W", 8.824, 4.487, 3.768], ["W", 1.656, 0.475, 3.77], ["W", 6.909, 0.475, 3.777], ["W", 2.651, 7.404, 4.416], ["W", 7.899, 7.407, 4.433], ["W", 4.505, 11.521, 4.496], ["W", 9.762, 11.518, 4.499], ["W", 0.697, 3.384, 4.513], ["W", 5.948, 3.384, 4.518], ["W", 1.679, 10.406, 5.148], ["W", 6.935, 10.409, 5.167], ["W", 10.292, 6.277, 5.208], ["W", 5.038, 6.291, 5.22], ["W", 3.051, 2.266, 5.276], ["W", 8.3, 2.264, 5.287], ["W", 4.113, 9.199, 5.809], ["W", 9.377, 9.183, 5.83], ["W", 2.178, 5.188, 5.987], ["W", 7.42, 5.19, 6.007], ["W", 0.12, 1.182, 6.022], ["W", 5.378, 1.194, 6.022], ["W", 1.286, 8.099, 6.595], ["W", 6.526, 8.126, 6.642], ["W", 9.797, 4.029, 6.808], ["W", 4.535, 4.04, 6.812], ["W", 10.638, 11.124, 7.293], ["W", 5.346, 11.151, 7.347], ["W", 8.89, 6.975, 7.419], ["W", 3.63, 6.986, 7.428], ["W", 1.624, 2.947, 7.527], ["W", 6.844, 2.964, 7.531], ["W", 2.36, 0.481, 7.54], ["W", 7.618, 0.517, 7.57], ["W", 7.961, 10.08, 7.768], ["W", 2.727, 10.074, 7.774], ["W", 0.802, 5.895, 8.205], ["W", 6.049, 5.975, 8.237], ["W", 5.187, 8.854, 8.733], ["W", 10.555, 8.615, 8.744], ["W", 9.906, 1.551, 8.851], ["W", 4.68, 1.457, 8.909], ["W", 3.123, 4.492, 8.958], ["W", 8.384, 4.467, 8.966], ["O", 9.953, 10.522, 9.327], ["W", 1.314, 11.344, 9.622], ["W", 6.577, 11.249, 9.652], ["W", 7.747, 8.676, 9.903], ["W", 2.569, 8.757, 9.941], ["W", 5.563, 4.191, 10.154], ["W", 0.313, 4.174, 10.161], ["W", 9.348, 6.595, 10.203], ["W", 4.103, 6.615, 10.207], ["W", 1.791, 1.907, 10.258], ["W", 7.036, 1.922, 10.282], ["W", 3.729, 11.737, 10.586], ["W", 8.932, 11.819, 10.641], ["W", 10.279, 9.425, 11.192], ["W", 5.023, 9.43, 11.218], ["W", 1.203, 7.046, 11.316], ["W", 6.449, 7.047, 11.32], ["W", 2.653, 4.76, 11.559], ["W", 7.905, 4.758, 11.564], ["W", 4.112, 2.449, 11.599], ["W", 9.365, 2.459, 11.606], ["W", 5.545, 0.158, 11.974], ["W", 0.297, 0.171, 11.99], ["W", 7.451, 9.957, 12.302], ["W", 2.181, 9.975, 12.302], ["W", 8.846, 7.616, 12.616], ["W", 3.584, 7.613, 12.627], ["W", 10.308, 5.276, 12.775], ["W", 5.046, 5.268, 12.782], ["W", 1.237, 2.956, 12.938], ["W", 6.485, 2.957, 12.94], ["W", 2.683, 0.657, 13.158], ["W", 7.929, 0.663, 13.177], ["W", 9.825, 10.503, 13.536], ["W", 4.575, 10.499, 13.549], ["W", 0.739, 8.149, 13.813], ["W", 5.995, 8.142, 13.827], ["W", 7.425, 5.814, 14.039], ["W", 2.174, 5.816, 14.039], ["W", 3.621, 3.481, 14.207], ["W", 8.875, 3.485, 14.207], ["W", 5.055, 1.177, 14.441], ["W", 10.313, 1.181, 14.443], ["W", 6.962, 11.008, 14.755], ["W", 1.711, 11.004, 14.757], ["W", 8.387, 8.684, 15.058], ["W", 3.13, 8.685, 15.062], ["W", 9.824, 6.353, 15.278], ["W", 4.567, 6.352, 15.285]], "upper_crystal": {"fills_the_heights_above_A": 15.373, "vectors_A": [[-5.2552, 0.0, 0.0], [-0.4777, -12.1613, 0.0], [1.4332, -2.3272, 0.249]], "atoms_A": [["W", 11.259, 4.024, 15.498]]}}, "notes_on_the_results": {"doubts": ["The guest moved by 1.6 Å from the potential's site, and may now be at another of this series."]}, "run_times": ["relaxations of the guest in the boundary's holes, on the learned potential PET-MAD (244 atoms): 1,123 s on 32 vCPUs (AMD EPYC).", "r²SCAN relaxation of the boundary with its guest, in our DFT code (244 atoms): 1,035 s on 32 vCPUs (AMD EPYC).", "r²SCAN single points of the grains' perfect crystals, in our DFT code, 2 runs (1 atoms): 8 to 42 s each on 16 vCPUs (AMD EPYC).", "r²SCAN relaxation of the clean boundary, in our DFT code (242 atoms): 199 s on 32 vCPUs (AMD EPYC 9755).", "relaxations of the guest in the perfect crystal's holes, on the learned potential PET-MAD (145 atoms): 71 s on 32 vCPUs (AMD EPYC).", "r²SCAN relaxation of the guest in the perfect crystal, in our DFT code, 4 runs (144 to 145 atoms): 389 to 1,197 s each on 16 vCPUs (AMD EPYC, AMD EPYC 9755, Intel Xeon 6975P-C).", "r²SCAN single point of the perfect supercell, in our DFT code (144 atoms): 247 s on 16 vCPUs (Intel Xeon).", "r²SCAN single point of the guest in the perfect crystal, in our DFT code (145 atoms): 95 s on one H100.", "r²SCAN single point of the perfect supercell, in our DFT code (144 atoms): 69 s on one H100.", "PBEsol relaxation of the bulk, in our DFT code (1 atoms): 9 s on one H200.", "PBEsol single point of the guest in the perfect crystal, in our DFT code (145 atoms): 57 s on one H100.", "PBEsol single point of the perfect supercell, in our DFT code (144 atoms): 40 s on one H100.", "RPBE relaxation of the bulk, in our DFT code (1 atoms): 7 s on one H200.", "RPBE single point of the guest in the perfect crystal, in our DFT code (145 atoms): 58 s on one H100.", "RPBE single point of the perfect supercell, in our DFT code (144 atoms): 38 s on one H100.", "r²SCAN single point of the bicrystal with its guests, in our DFT code (244 atoms): 108 s on one H100.", "PBEsol single point of the bicrystal with its guests, in our DFT code (244 atoms): 88 s on one H100.", "PBEsol single points of the grains' perfect crystals, in our DFT code (1 atoms): 43 s on 16 vCPUs (Intel Xeon).", "RPBE single point of the bicrystal with its guests, in our DFT code (244 atoms): 56 s on one H100.", "RPBE single points of the grains' perfect crystals, in our DFT code (1 atoms): 60 s on 16 vCPUs (AMD EPYC).", "r²SCAN single point of the bicrystal, in our DFT code (242 atoms): 110 s on one H100.", "PBEsol single point of the bicrystal, in our DFT code (242 atoms): 1,644 s on 32 vCPUs (AMD EPYC).", "RPBE single point of the bicrystal, in our DFT code (242 atoms): 2,799 s on 32 vCPUs (Intel Xeon).", "r²SCAN transmission in our DFT code, 2 runs (364 to 365 atoms): 568 to 609 s each on one H100.", "PBEsol transmission in our DFT code, 2 runs (364 to 365 atoms): 334 to 413 s each on one H100.", "LAK transmission in our DFT code, 2 runs (364 to 365 atoms): 682 to 701 s each on one H100.", "transmission in our DFT code, with no result as it ran out of memory, 4 runs: 108 to 417 s each on one H100.", "PBEsol+SOC transmission in our DFT code, in which at least one calculation stopped for want of memory, 4 runs: 545 to 1,403 s each on 32 vCPUs (AMD EPYC, Intel Xeon).", "r²SCAN relaxation of the boundary with its guests taken out again, in our DFT code (242 atoms): 522 s on 32 vCPUs (AMD EPYC 9755)."]}